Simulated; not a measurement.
{"conductor": "RhAl (CsCl type)", "boundary": "Σ75 (7-51)[11-2] symmetric tilt boundary", "disorientation_deg": 23.1, "series": ["The resistance of grain boundaries in RhAl (CsCl type): symmetric tilt about [11-2]", "The resistance of the Σ75 (7-51)[11-2] symmetric tilt boundary in cubic conductors"], "method": "Landauer transmission at zero bias between two semi-infinite perfect crystals, from plane-wave PAW DFT in our DFT code, in r²SCAN, PBEsol and LAK (the meta-GGA of Lebeda, Aschebrock and Kümmel), all on one structure. The junction's potential comes from a slab of 279 atoms, with about 15 Å or more of each crystal, k-points that span 57 Å or more, Fermi–Dirac occupations at 300 K and no search for lower electronic states. Each crystal's potential comes from a bulk run of its own. The plane waves fade out smoothly around 450 eV in r²SCAN, 360 eV in PBEsol and 570 eV in LAK. The conductance per area, G, is averaged over the electrons' energies at 300 K, with the atoms at rest, and is summed over 590 inequivalent k-points in r²SCAN, which the program refined. With G₁ and G₂ the perfect crystals' ballistic conductances, the specific resistance is 1/G − (1/G₁ + 1/G₂)/2, a formula that takes the arriving electrons' directions to be randomised. 1 fΩ m² is 10⁻¹⁵ Ω m². In r²SCAN, PBEsol and LAK we left out the program's second self-consistent run, at 300 K and on refined k-points.", "structure_found_by": "The clean boundary is flat, ordered and at 0 K. 567 trials on interatomic potentials, ranked by the learned potential PET-MAD, proposed its forms, at the crystal's own composition. r²SCAN relaxed the best in a periodic bicrystal, whose boundaries are about 12 Å apart, and this is the lowest that ended soundly, or the simplest that ties with it. It was then set between two perfect crystals at r²SCAN's lattice, which were held at the offset of that bicrystal's grains, and r²SCAN relaxed the 18 Å between them again, in a slab with about 7 Å or more of each.", "tests": "On 15 ordered grain boundaries in 11 conductors, 25 Å of each crystal in the slab changed the resistance by at most 0.5%. Relaxing a region about 10 Å thicker around each of those boundaries changed its resistance by at most 2%. As a second code, SIESTA with TBtrans repeated 200 of our smaller ordered boundaries in PBEsol, on the same structures and by the same formula. Of those, 95 had a guest, and 183 were drawn at random. It gave no result on 2 more. Our DFT code's whole resistance differed from SIESTA's by a median 1.3%, and by at most 20%.", "lab_check": "We found no usable measurement of the resistance of a boundary or fault in such a compound. On elemental metals' clean boundaries this method missed its lab check, as in earlier studies, since real polycrystals resisted up to several times as much.", "results": {"r²SCAN": {"specific_resistance_fOhm_m2": 2.91, "conductance_per_fOhm_m2": 0.1896, "perfect_crystal's_ballistic_conductance_per_fOhm_m2": 0.423, "percent_of_channels_reflected": 55.1, "program's_estimate_of_the_k_sum's_error_in_the_conductance_percent": 0.7}, "PBEsol": {"specific_resistance_fOhm_m2": 2.8, "conductance_per_fOhm_m2": 0.1956, "perfect_crystal's_ballistic_conductance_per_fOhm_m2": 0.431, "percent_of_channels_reflected": 54.7, "program's_estimate_of_the_k_sum's_error_in_the_conductance_percent": 0.6}, "LAK": {"specific_resistance_fOhm_m2": 3.13, "conductance_per_fOhm_m2": 0.1792, "perfect_crystal's_ballistic_conductance_per_fOhm_m2": 0.408, "percent_of_channels_reflected": 56.1, "program's_estimate_of_the_k_sum's_error_in_the_conductance_percent": 0.7}}, "range_across_methods_as_percent_of_their_mean": 11.3, "resistivity_that_one_such_boundary_across_a_line_every_10_nm_would_add_uOhm_cm": {"r²SCAN": 29.1, "PBEsol": 28.0, "LAK": 31.3}, "copper_calculated_likewise": {"boundary": "Σ5 (210)[001] symmetric tilt boundary", "specific_resistance_fOhm_m2": {"r²SCAN": 0.142, "PBEsol": 0.14, "LAK": 0.146}, "this_boundary's_over_that": {"r²SCAN": 20, "PBEsol": 20, "LAK": 21}}, "the_boundary": {"about": "In r²SCAN, for the clean boundary in the periodic bicrystal. A bond joins unlike atoms within 3.22 Å. An atom is disturbed if its neighbours lie, as a root mean square, over a tenth of the shortest bond from their places in either grain.", "lattice_constants_A": [2.979, 2.979, 2.979], "energy_J_m2": 1.647, "excess_volume_A3_per_A2": 0.42, "repeat's_area_A2": 76.8, "the_boundary's_plane_is": "no mirror or glide plane", "disturbed_atoms_per_nm2": 33.8, "net_bonds_missing_per_nm2": 13.0, "shortest_distances_A": {"bicrystal": {"Al–Al": 2.51, "Al–Rh": 2.35, "Rh–Rh": 2.72}, "bulk": {"Al–Al": 2.98, "Al–Rh": 2.58, "Rh–Rh": 2.98}}}, "its_electrons": {"method": "r²SCAN", "percent_reflected_at_0.15_eV_below_the_Fermi_level_at_it_and_0.15_eV_above": [53, 55, 57]}, "structure": {"repeat_in_the_plane_A": [[7.2959, 0.0, 0.0], [-3.648, 10.5307, 0.0]], "lower_crystal": {"fills_the_heights_below_A": 3.233, "vectors_A": [[7.2959, 0.0, 0.0], [3.648, 10.5307, 0.0], [-2.432, 1.6849, 0.3439]], "atoms_A": [["Rh", -0.002, 2.489, 6.242], ["Al", -0.002, 5.016, 6.758]]}, "atoms_between_A": [["Al", 2.432, 9.222, 3.314], ["Rh", -2.433, 10.065, 3.487], ["Al", 3.652, 0.377, 3.655], ["Rh", 6.079, 1.223, 3.823], ["Al", 1.217, 2.07, 3.993], ["Rh", 3.647, 2.918, 4.167], ["Al", -1.22, 3.765, 4.349], ["Rh", 1.216, 4.612, 4.522], ["Al", 3.643, 5.454, 4.707], ["Rh", -1.214, 6.293, 4.875], ["Al", 1.219, 7.129, 5.066], ["Rh", 3.652, 7.963, 5.219], ["Al", -1.202, 8.798, 5.399], ["Rh", 1.225, 9.64, 5.539], ["Al", 3.663, 10.481, 5.713], ["Rh", 2.434, 0.8, 5.866], ["Al", 4.871, 1.652, 6.041], ["Rh", -0.002, 2.498, 6.197], ["Al", 2.44, 3.35, 6.383], ["Rh", 4.858, 4.202, 6.57], ["Al", -0.012, 5.058, 6.772], ["Rh", 2.442, 5.877, 6.966], ["Al", 4.856, 6.725, 7.165], ["Rh", 0.022, 7.557, 7.313], ["Al", 2.457, 8.358, 7.52], ["Rh", -2.422, 9.215, 7.607], ["Al", 0.032, 10.049, 7.771], ["Rh", 6.092, 0.368, 7.885], ["Al", 1.216, 1.233, 8.095], ["Rh", 3.651, 2.08, 8.209], ["Al", 6.07, 2.954, 8.428], ["Rh", 1.227, 3.784, 8.555], ["Al", 3.651, 4.662, 8.917], ["Rh", -1.195, 5.506, 8.981], ["Al", 1.25, 6.298, 9.367], ["Rh", 3.68, 7.139, 9.475], ["Al", -1.183, 7.917, 9.696], ["Rh", 1.239, 8.8, 9.736], ["Al", 3.69, 9.621, 9.858], ["Rh", -1.193, 10.459, 9.9], ["Al", 4.94, 0.844, 10.047], ["Rh", 0.018, 1.686, 10.232], ["Al", 2.4, 2.609, 10.4], ["Rh", 4.887, 3.385, 10.585], ["Al", 0.008, 4.18, 10.683], ["Rh", 2.466, 5.002, 11.212], ["Rh", 0.014, 6.607, 11.677], ["Al", 4.84, 5.762, 11.974], ["Rh", -2.385, 8.435, 11.945], ["Al", 0.053, 9.326, 11.962], ["Rh", 2.495, 10.203, 11.962], ["Al", 1.293, 0.518, 11.971], ["Rh", 3.677, 1.362, 11.993], ["Al", 2.448, 7.562, 12.005], ["Al", -0.034, 4.386, 13.182], ["Al", 2.362, 3.023, 13.223], ["Rh", 4.868, 3.479, 13.308], ["Rh", 0.074, 1.816, 13.624], ["Al", 5.006, 0.902, 13.881], ["Rh", -1.171, 10.472, 14.021], ["Al", 3.711, 9.693, 14.072], ["Rh", 1.258, 8.83, 14.189], ["Al", -1.172, 7.961, 14.196], ["Rh", 3.681, 7.201, 14.477], ["Al", 1.27, 6.364, 14.59], ["Rh", -1.188, 5.586, 14.951], ["Al", 3.665, 4.731, 15.02], ["Rh", 1.232, 3.881, 15.309], ["Al", 6.081, 3.03, 15.458], ["Rh", 3.642, 2.166, 15.642], ["Al", 1.235, 1.327, 15.77], ["Rh", 6.117, 0.46, 16.025], ["Al", 0.048, 10.133, 16.139], ["Rh", -2.407, 9.312, 16.335], ["Al", 2.473, 8.445, 16.402], ["Rh", 0.026, 7.636, 16.608], ["Al", 4.864, 6.812, 16.761], ["Rh", 2.45, 5.949, 16.952], ["Al", -0.003, 5.122, 17.139], ["Rh", 4.861, 4.271, 17.351], ["Al", 2.441, 3.421, 17.501], ["Rh", 0.004, 2.579, 17.707], ["Al", 4.864, 1.742, 17.837], ["Rh", 2.448, 0.895, 18.037], ["Al", 0.029, 0.037, 18.198], ["Rh", 1.233, 9.725, 18.37], ["Al", -1.194, 8.883, 18.516], ["Rh", 3.655, 8.039, 18.698], ["Al", 1.224, 7.208, 18.839], ["Rh", -1.207, 6.37, 19.038], ["Al", 3.649, 5.529, 19.201], ["Rh", 1.224, 4.69, 19.386], ["Al", -1.212, 3.84, 19.558], ["Rh", 3.651, 2.998, 19.747], ["Al", 1.224, 2.152, 19.909], ["Rh", 6.082, 1.304, 20.084], ["Al", 3.658, 0.461, 20.247], ["Rh", -2.423, 10.148, 20.422], ["Al", 2.44, 9.304, 20.592], ["Rh", 0.006, 8.463, 20.761], ["Al", -2.427, 7.623, 20.933], ["Rh", 2.436, 6.782, 21.1], ["Al", 0.005, 5.941, 21.278], ["Rh", 4.869, 5.098, 21.446], ["Al", 2.433, 4.256, 21.628]], "upper_crystal": {"fills_the_heights_above_A": 21.707, "vectors_A": [[-7.2959, 0.0, 0.0], [-3.648, -10.5307, 0.0], [2.432, -1.6849, 0.3439]], "atoms_A": [["Rh", 3.65, 8.042, 18.698], ["Al", 3.65, 5.514, 19.214]]}}, "run_times": ["r²SCAN relaxation between two leads, in our DFT code (187 atoms): 240 s on 32 vCPUs (AMD EPYC).", "r²SCAN transmission in our DFT code, in which at least one calculation stopped for want of memory (279 atoms): 1,582 s on 32 vCPUs (Intel Xeon).", "r²SCAN transmission in our DFT code (279 atoms): 16,434 s on 32 vCPUs (Intel Xeon).", "PBEsol transmission in our DFT code (279 atoms): 10,032 s on 32 vCPUs (Intel Xeon).", "LAK transmission in our DFT code, in which at least one calculation stopped for want of memory: 168 s on 32 vCPUs (AMD EPYC).", "LAK transmission in our DFT code (279 atoms): 648 s on one H100."]}